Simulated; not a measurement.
{"formula": "BeCdSi2P4", "space_group": "I-4", "property": "Seebeck coefficient against doping and temperature", "of": {"carriers": "holes"}, "method": {"name": "Boltzmann equation at a constant relaxation time, on HSE06's bands with spin–orbit coupling, as our own script fitted them to its levels and r²SCAN's", "program": "The DFT code and BoltzTraP2 26.3.1", "known_error": "In our only tests with gaps over 1 eV in r²SCAN, on three oxides and TiCoSb, whose gaps reach 2.2 eV, it fell short of all 14 measured coefficients, typically by a third."}, "notes": ["BoltzTraP2 interpolated the bands from 436 k-points that symmetry leaves distinct, and misses further points near the edges by about 1 meV.", "Each mass is that of one parabolic band with as many holes and the same conductivity or Seebeck coefficient.", "The values without an axis are for grains of all orientations side by side.", "While one sign of carrier conducts, the coefficient depends on how the relaxation time changes with energy, and not on its length. The second set of values has scattering in proportion to the density of states, which in doped crystals missed measurements by more, nearly always falling short, and sometimes had the wrong sign.", "Doping only moves the Fermi level in the static crystal's bands, which is crude at 10²¹ per cm³. Phonon drag and polarons are left out, and whether the crystal can be so doped or so heated isn't calculated.", "The remaining notes are on the crystal's structure and ground state.", "The gap in r²SCAN is typically 20 to 30% too narrow, by our tests."], "values": {"net_doping_per_cm3": [1e+18, 1e+19, 1e+20, 1e+21], "seebeck_coefficient_microvolt_per_K": {"300 K": [502, 311, 149, 70], "600 K": [642, 446, 261, 127], "900 K": [725, 527, 334, 168]}, "seebeck_coefficient_with_scattering_by_density_of_states_microvolt_per_K": {"300 K": [375, 197, 73, 11], "600 K": [518, 323, 149, 40], "900 K": [601, 404, 216, 74]}, "seebeck_coefficient_by_axis_microvolt_per_K": {"a": {"300 K": [506, 315, 152, 70], "600 K": [645, 448, 263, 126], "900 K": [725, 527, 334, 166]}, "c": {"300 K": [494, 302, 143, 71], "600 K": [637, 440, 258, 130], "900 K": [724, 526, 334, 171]}}, "conductivity_over_relaxation_time_1e18_per_ohm_m_s": {"300 K": [0.056, 0.55, 5.1, 40], "600 K": [0.047, 0.47, 4.5, 38], "900 K": [0.04, 0.4, 3.9, 35]}, "conductivity_over_relaxation_time_by_axis_1e18_per_ohm_m_s": {"a": {"300 K": [0.056, 0.55, 5.3, 43], "600 K": [0.049, 0.49, 4.7, 40], "900 K": [0.042, 0.42, 4.1, 36]}, "c": {"300 K": [0.055, 0.54, 4.8, 36], "600 K": [0.044, 0.43, 4.1, 34], "900 K": [0.037, 0.37, 3.6, 31]}}, "fermi_level_below_the_valence_band_top_eV": {"300 K": [-0.07, -0.01, 0.08, 0.23], "600 K": [-0.22, -0.1, 0.03, 0.21], "900 K": [-0.41, -0.23, -0.05, 0.17]}, "conductivity_mass_in_electron_masses": {"300 K": [0.51, 0.51, 0.55, 0.7], "600 K": [0.6, 0.6, 0.62, 0.74], "900 K": [0.7, 0.7, 0.72, 0.82]}, "seebeck_mass_in_electron_masses": {"300 K": [1.1, 1.1, 1.3, 2.4], "600 K": [1.6, 1.6, 1.7, 2.4], "900 K": [2.0, 2.0, 2.1, 2.4]}, "highest_power_factor_over_relaxation_time_1e10_W_per_m_K2_s": {"300 K": 20, "600 K": 61, "900 K": 97}, "doping_at_that_power_factor_per_cm3": {"300 K": 1e+21, "600 K": 1e+21, "900 K": 1e+21}, "seebeck_coefficient_at_that_power_factor_microvolt_per_K": {"300 K": 70, "600 K": 127, "900 K": 168}, "with_a_coefficient_of_at_least_100_microvolt_per_K": {"highest_power_factor_over_relaxation_time_1e10_W_per_m_K2_s": {"300 K": 14}, "doping_at_that_power_factor_per_cm3": {"300 K": 3e+20}, "seebeck_coefficient_at_that_power_factor_microvolt_per_K": {"300 K": 100}}, "gap_of_these_bands_eV": 2.02}, "structure": {"cell": {"a": 5.376, "c": 10.466}, "sites": [["Be", "2a", 0, 0, 0], ["Cd", "2c", 0, 0.5, 0.25], ["Si", "2b", 0, 0, 0.5], ["Si", "2d", 0, 0.5, 0.75], ["P", "8g", 0.2257, 0.2668, 0.8856]], "relaxed_in": "r²SCAN", "starting_structure": "a calculated one from the Open Quantum Materials Database"}, "ground_state": {"method": "r²SCAN", "program": "dft", "energy_above_hull_meV_per_atom": 48, "magnetic_order": "none"}, "notes_on_the_results": {"notes": ["The bands are r²SCAN's, corrected by a fit to HSE06's own levels at 56 k-points. Near the edges the fit misses a point that is left out of it by about 2 meV, on average.", "The bands have a gap of 2.02 eV, against a gap of 1.60 eV in r²SCAN with spin–orbit coupling.", "Within 0.3 eV of their top, the valence bands have maxima at Γ (one valley), at Γ (one valley, 0.05 eV lower) and at Γ (one valley, 0.27 eV lower).", "The highest power factor is sought among the dopings of 10¹⁷ to 10²¹ per cm³ that give the coefficient the carriers' own sign, and leave the Fermi level within 0.5 eV of the gap. At 300, 600 and 900 K it is still rising at one of those limits. At 300 K its coefficient is under 100 μV/K in size, so the carriers' own conduction of heat would leave a poor thermoelectric."]}, "run_times": {"this_property": ["r²SCAN+SOC single point with band energies, 4 runs (8 atoms, 75 k-points): from 8 s (bands at 39 k-points) to 22 s (bands at 173 k-points) on 16 vCPUs (AMD EPYC), summing to 63 s.", "r²SCAN+SOC single point with band energies (8 atoms, 75 k-points, bands at 8 k-points): 14 s on 4 vCPUs (AMD EPYC).", "Gaussian-process model of a hybrid's correction to the bands, 3 runs: 2 to 4 s each on 4 vCPUs, summing to 9 s.", "HSE06+SOC single point with band energies, 2 runs (8 atoms, 32 k-points, light settings): 56 s (bands at 20 k-points) and 80 s (bands at 28 k-points) on 16 vCPUs (AMD EPYC).", "BoltzTraP2, band interpolation and Boltzmann transport (8 atoms, 14 bands, 436 irreducible k-points): 8 s on 4 vCPUs (AMD EPYC).", "BoltzTraP2, band interpolation and search for valleys (8 atoms, 14 bands, 436 irreducible k-points): 6 s on 4 vCPUs (AMD EPYC).", "Together these used 56 vCPU-minutes."]}}